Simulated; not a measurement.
{"material": "amorphous Ge₀.₈B₀.₂O₁.₉ on GaN", "family": "amorphous insulators on GaN and silicon carbide", "design": {"channel": "GaN", "host": "Ge", "guest": "B", "share": 0.2, "nitrogen": 0}, "what": "one periodic stack of amorphous Ge₀.₈B₀.₂O₁.₉ and GaN(0001), with two interfaces", "formula": "Ga120B8Ge32H18N120O85", "method": "Quenched from the melt with the learned potential PET-MAD, and partly relaxed in r²SCAN with the channel's inner planes held. The barriers use this stack's line-up, HSE06 edges for the channel, and dielectric-dependent PBE0 edges for the vibrating glass. The channel is two mirrored halves, whose backs are capped with hydrogen and face each other across a gap.", "check_against_measurements": {"summary": "Barriers for holes were compared with 18 photoemission values from three groups, mostly of simple oxides on GaN. A change of insulator within one group's values was 0.63 eV off, against 1.03 eV for predicting no change, but among the metal oxides alone it was hardly better than predicting no change. Barriers for electrons failed the same check (1.6 eV off, no better than no change), and oxynitrides, the interface's own dipole and the other properties are unchecked.", "properties": {"barrier for holes": {"bar": "missed, with an error in a change of 0.63 eV, where 0.5 was allowed and predicting no change gives 1.03", "least_change_taken_as_resolved": "0.65 eV"}}, "failed": {"barrier for electrons": "an error in a change of 1.63 eV, against a bar of 0.50 and 1.60 for predicting no change"}}, "known_limit": "Against 12 measured cases on GaN and SiC, ten of this method's conduction edges were within about 0.8 eV, as often high as low. MgO's was about 3 eV too low, and that of an oxide of Al and Ti 1.5 eV too high. So a change in the barrier for electrons between insulators was no better than predicting none.", "caveats": ["By our own rule, a cell is partly crystallised if its cations' strongest Bragg peak is over half a perfect crystal's. Glassy ones have 0.15 to 0.4 of it, and some lie between.", "The hybrid's gaps of these glasses can miss those of real films by about 2 eV either way. Silica's is 9.9 eV against a measured 8.9 (Afanas'ev and Stesmans, 2000), and MgO's barriers on GaN are 2.3 eV for holes and 0.1 for electrons, against a measured 1.2 and 2.8 (Supardan and colleagues, 2019)."], "quench_ps": 13.8, "partly_crystallised": false, "strongest_bragg_peak_of_the_cations": 0.164, "barriers_ev": {"electrons": 1.034, "holes": 3.142}, "r2scan_gap_at_one_k_point_ev": 1.695, "largest_force_left_ev_angstrom": 0.048, "structure_from_learned_potential": {"lattice_angstrom": [[9.567, 5.524, 0.0], [-9.567, 5.524, 0.0], [0.0, 0.0, 47.67]], "sites_fractional": [["Ga", 0.9961, 0.5008, 0.5907], ["Ga", 0.1697, 0.8326, 0.5902], ["Ga", 0.0009, 0.0014, 0.5886], ["Ga", 0.1683, 0.331, 0.5881], ["Ga", 0.3345, 0.6657, 0.5875], ["Ga", 0.3262, 0.1613, 0.5896], ["Ga", 0.5018, 0.5002, 0.5854], ["Ga", 0.6687, 0.8369, 0.5891], ["Ga", 0.5003, 0.001, 0.5901], ["Ga", 0.6624, 0.3283, 0.5878], ["Ga", 0.8329, 0.6692, 0.588], ["Ga", 0.8286, 0.1583, 0.5905], ["N", 0.1645, 0.6652, 0.5761], ["N", 0.3325, 0.9969, 0.5756], ["N", 0.1656, 0.1665, 0.5737], ["N", 0.3339, 0.4994, 0.5737], ["N", 0.5, 0.8342, 0.5753], ["N", 0.4937, 0.329, 0.5749], ["N", 0.6663, 0.6692, 0.5742], ["N", 0.8352, 0.9986, 0.5744], ["N", 0.6664, 0.1634, 0.5749], ["N", 0.8289, 0.4986, 0.5755], ["N", 0.0051, 0.8333, 0.5762], ["N", 0.9972, 0.3324, 0.5778], ["Ga", 0.166, 0.6665, 0.5347], ["Ga", 0.3333, 0.9993, 0.5348], ["Ga", 0.1668, 0.1668, 0.5339], ["Ga", 0.3331, 0.4997, 0.5335], ["Ga", 0.5005, 0.834, 0.5346], ["Ga", 0.4984, 0.3317, 0.5341], ["Ga", 0.6669, 0.6679, 0.5338], ["Ga", 0.8337, 0.0001, 0.5343], ["Ga", 0.6665, 0.1653, 0.5345], ["Ga", 0.8326, 0.4996, 0.5345], ["Ga", 0.0016, 0.8342, 0.5347], ["Ga", 0.9989, 0.3327, 0.5355], ["N", 0.0, 0.5, 0.5207], ["N", 0.1667, 0.8333, 0.5207], ["N", 0.0, 0.0, 0.5207], ["N", 0.1667, 0.3333, 0.5207], ["N", 0.3333, 0.6667, 0.5207], ["N", 0.3333, 0.1667, 0.5207], ["N", 0.5, 0.5, 0.5207], ["N", 0.6667, 0.8333, 0.5207], ["N", 0.5, 0.0, 0.5207], ["N", 0.6667, 0.3333, 0.5207], ["N", 0.8333, 0.6667, 0.5207], ["N", 0.8333, 0.1667, 0.5207], ["Ga", 0.0, 0.5, 0.4796], ["Ga", 0.1667, 0.8333, 0.4796], ["Ga", 0.0, 0.0, 0.4796], ["Ga", 0.1667, 0.3333, 0.4796], ["Ga", 0.3333, 0.6667, 0.4796], ["Ga", 0.3333, 0.1667, 0.4796], ["Ga", 0.5, 0.5, 0.4796], ["Ga", 0.6667, 0.8333, 0.4796], ["Ga", 0.5, 0.0, 0.4796], ["Ga", 0.6667, 0.3333, 0.4796], ["Ga", 0.8333, 0.6667, 0.4796], ["Ga", 0.8333, 0.1667, 0.4796], ["N", 0.1667, 0.6667, 0.4662], ["N", 0.3333, 1.0, 0.4662], ["N", 0.1667, 0.1667, 0.4662], ["N", 0.3333, 0.5, 0.4662], ["N", 0.5, 0.8333, 0.4662], ["N", 0.5, 0.3333, 0.4662], ["N", 0.6667, 0.6667, 0.4662], ["N", 0.8333, 1.0, 0.4662], ["N", 0.6667, 0.1667, 0.4662], ["N", 0.8333, 0.5, 0.4662], ["N", 0.0, 0.8333, 0.4662], ["N", 1.0, 0.3333, 0.4662], ["Ga", 0.1667, 0.6667, 0.4251], ["Ga", 0.3333, 1.0, 0.4251], ["Ga", 0.1667, 0.1667, 0.4251], ["Ga", 0.3333, 0.5, 0.4251], ["Ga", 0.5, 0.8333, 0.4251], ["Ga", 0.5, 0.3333, 0.4251], ["Ga", 0.6667, 0.6667, 0.4251], ["Ga", 0.8333, 1.0, 0.4251], ["Ga", 0.6667, 0.1667, 0.4251], ["Ga", 0.8333, 0.5, 0.4251], ["Ga", 0.0, 0.8333, 0.4251], ["Ga", 1.0, 0.3333, 0.4251], ["N", 0.0, 0.5, 0.4117], ["N", 0.1667, 0.8333, 0.4117], ["N", 0.0, 0.0, 0.4117], ["N", 0.1667, 0.3333, 0.4117], ["N", 0.3333, 0.6667, 0.4117], ["N", 0.3333, 0.1667, 0.4117], ["N", 0.5, 0.5, 0.4117], ["N", 0.6667, 0.8333, 0.4117], ["N", 0.5, 0.0, 0.4117], ["N", 0.6667, 0.3333, 0.4117], ["N", 0.8333, 0.6667, 0.4117], ["N", 0.8333, 0.1667, 0.4117], ["Ga", 0.0, 0.5, 0.3707], ["Ga", 0.1667, 0.8333, 0.3707], ["Ga", 0.0, 0.0, 0.3707], ["Ga", 0.1667, 0.3333, 0.3707], ["Ga", 0.3333, 0.6667, 0.3707], ["Ga", 0.3333, 0.1667, 0.3707], ["Ga", 0.5, 0.5, 0.3707], ["Ga", 0.6667, 0.8333, 0.3707], ["Ga", 0.5, 0.0, 0.3707], ["Ga", 0.6667, 0.3333, 0.3707], ["Ga", 0.8333, 0.6667, 0.3707], ["Ga", 0.8333, 0.1667, 0.3707], ["N", 0.1667, 0.6667, 0.3572], ["N", 0.3333, 1.0, 0.3572], ["N", 0.1667, 0.1667, 0.3572], ["N", 0.3333, 0.5, 0.3572], ["N", 0.5, 0.8333, 0.3572], ["N", 0.5, 0.3333, 0.3572], ["N", 0.6667, 0.6667, 0.3572], ["N", 0.8333, 1.0, 0.3572], ["N", 0.6667, 0.1667, 0.3572], ["N", 0.8333, 0.5, 0.3572], ["N", 0.0, 0.8333, 0.3572], ["N", 1.0, 0.3333, 0.3572], ["H", 0.3333, 1.0, 0.3358], ["H", 0.1667, 0.1667, 0.3358], ["H", 0.3333, 0.5, 0.3358], ["H", 0.5, 0.8333, 0.3358], ["H", 0.6667, 0.6667, 0.3358], ["H", 0.6667, 0.1667, 0.3358], ["H", 0.8333, 0.5, 0.3358], ["H", 0.0, 0.8333, 0.3358], ["H", 1.0, 0.3333, 0.3358], ["Ga", 0.9999, 0.5009, 0.9974], ["Ga", 0.1705, 0.8354, 0.0005], ["Ga", 0.9975, 0.9965, 0.0014], ["Ga", 0.166, 0.3319, 0.9996], ["Ga", 0.3362, 0.6628, 0.9995], ["Ga", 0.332, 0.1616, 0.0018], ["Ga", 0.4996, 0.497, 0.002], ["Ga", 0.6686, 0.8353, 0.0017], ["Ga", 0.5048, 0.9959, 0.0015], ["Ga", 0.6683, 0.3313, 0.002], ["Ga", 0.8371, 0.6643, 0.9993], ["Ga", 0.8353, 0.1697, 0.001], ["N", 0.17, 0.6665, 0.0121], ["N", 0.3389, 0.9999, 0.0141], ["N", 0.1666, 0.1647, 0.0132], ["N", 0.3335, 0.4964, 0.0142], ["N", 0.4998, 0.827, 0.0147], ["N", 0.4979, 0.33, 0.0143], ["N", 0.6684, 0.6661, 0.0123], ["N", 0.8332, 0.0016, 0.0145], ["N", 0.6665, 0.1648, 0.0146], ["N", 0.8351, 0.4986, 0.0138], ["N", 0.0014, 0.8315, 0.014], ["N", 0.0032, 0.3372, 0.0131], ["Ga", 0.167, 0.6661, 0.0535], ["Ga", 0.3341, 0.9997, 0.0548], ["Ga", 0.1666, 0.167, 0.0544], ["Ga", 0.3329, 0.4996, 0.0546], ["Ga", 0.4995, 0.8319, 0.055], ["Ga", 0.4997, 0.3327, 0.055], ["Ga", 0.6675, 0.6667, 0.0542], ["Ga", 0.8334, 0.0008, 0.055], ["Ga", 0.6667, 0.1663, 0.0549], ["Ga", 0.8346, 0.5002, 0.0543], ["Ga", 0.0001, 0.8327, 0.0545], ["Ga", 0.0007, 0.3349, 0.054], ["N", 0.0, 0.5, 0.0679], ["N", 0.1667, 0.8333, 0.0679], ["N", 0.0, 0.0, 0.0679], ["N", 0.1667, 0.3333, 0.0679], ["N", 0.3333, 0.6667, 0.0679], ["N", 0.3333, 0.1667, 0.0679], ["N", 0.5, 0.5, 0.0679], ["N", 0.6667, 0.8333, 0.0679], ["N", 0.5, 0.0, 0.0679], ["N", 0.6667, 0.3333, 0.0679], ["N", 0.8333, 0.6667, 0.0679], ["N", 0.8333, 0.1667, 0.0679], ["Ga", 0.0, 0.5, 0.109], ["Ga", 0.1667, 0.8333, 0.109], ["Ga", 0.0, 0.0, 0.109], ["Ga", 0.1667, 0.3333, 0.109], ["Ga", 0.3333, 0.6667, 0.109], ["Ga", 0.3333, 0.1667, 0.109], ["Ga", 0.5, 0.5, 0.109], ["Ga", 0.6667, 0.8333, 0.109], ["Ga", 0.5, 0.0, 0.109], ["Ga", 0.6667, 0.3333, 0.109], ["Ga", 0.8333, 0.6667, 0.109], ["Ga", 0.8333, 0.1667, 0.109], ["N", 0.1667, 0.6667, 0.1224], ["N", 0.3333, 1.0, 0.1224], ["N", 0.1667, 0.1667, 0.1224], ["N", 0.3333, 0.5, 0.1224], ["N", 0.5, 0.8333, 0.1224], ["N", 0.5, 0.3333, 0.1224], ["N", 0.6667, 0.6667, 0.1224], ["N", 0.8333, 1.0, 0.1224], ["N", 0.6667, 0.1667, 0.1224], ["N", 0.8333, 0.5, 0.1224], ["N", 0.0, 0.8333, 0.1224], ["N", 1.0, 0.3333, 0.1224], ["Ga", 0.1667, 0.6667, 0.1634], ["Ga", 0.3333, 1.0, 0.1634], ["Ga", 0.1667, 0.1667, 0.1634], ["Ga", 0.3333, 0.5, 0.1634], ["Ga", 0.5, 0.8333, 0.1634], ["Ga", 0.5, 0.3333, 0.1634], ["Ga", 0.6667, 0.6667, 0.1634], ["Ga", 0.8333, 1.0, 0.1634], ["Ga", 0.6667, 0.1667, 0.1634], ["Ga", 0.8333, 0.5, 0.1634], ["Ga", 0.0, 0.8333, 0.1634], ["Ga", 1.0, 0.3333, 0.1634], ["N", 0.0, 0.5, 0.1769], ["N", 0.1667, 0.8333, 0.1769], ["N", 0.0, 0.0, 0.1769], ["N", 0.1667, 0.3333, 0.1769], ["N", 0.3333, 0.6667, 0.1769], ["N", 0.3333, 0.1667, 0.1769], ["N", 0.5, 0.5, 0.1769], ["N", 0.6667, 0.8333, 0.1769], ["N", 0.5, 0.0, 0.1769], ["N", 0.6667, 0.3333, 0.1769], ["N", 0.8333, 0.6667, 0.1769], ["N", 0.8333, 0.1667, 0.1769], ["Ga", 0.0, 0.5, 0.2179], ["Ga", 0.1667, 0.8333, 0.2179], ["Ga", 0.0, 0.0, 0.2179], ["Ga", 0.1667, 0.3333, 0.2179], ["Ga", 0.3333, 0.6667, 0.2179], ["Ga", 0.3333, 0.1667, 0.2179], ["Ga", 0.5, 0.5, 0.2179], ["Ga", 0.6667, 0.8333, 0.2179], ["Ga", 0.5, 0.0, 0.2179], ["Ga", 0.6667, 0.3333, 0.2179], ["Ga", 0.8333, 0.6667, 0.2179], ["Ga", 0.8333, 0.1667, 0.2179], ["N", 0.1667, 0.6667, 0.2314], ["N", 0.3333, 1.0, 0.2314], ["N", 0.1667, 0.1667, 0.2314], ["N", 0.3333, 0.5, 0.2314], ["N", 0.5, 0.8333, 0.2314], ["N", 0.5, 0.3333, 0.2314], ["N", 0.6667, 0.6667, 0.2314], ["N", 0.8333, 1.0, 0.2314], ["N", 0.6667, 0.1667, 0.2314], ["N", 0.8333, 0.5, 0.2314], ["N", 0.0, 0.8333, 0.2314], ["N", 1.0, 0.3333, 0.2314], ["H", 0.3333, 1.0, 0.2528], ["H", 0.1667, 0.1667, 0.2528], ["H", 0.3333, 0.5, 0.2528], ["H", 0.5, 0.8333, 0.2528], ["H", 0.6667, 0.6667, 0.2528], ["H", 0.6667, 0.1667, 0.2528], ["H", 0.8333, 0.5, 0.2528], ["H", 0.0, 0.8333, 0.2528], ["H", 1.0, 0.3333, 0.2528], ["Ge", 0.6819, 0.6176, 0.6457], ["O", 0.9851, 0.688, 0.6819], ["O", 0.5554, 0.8704, 0.9221], ["O", 0.3327, 0.7471, 0.8872], ["Ge", 0.7338, 0.8553, 0.6892], ["O", 0.1545, 0.3578, 0.7192], ["O", 0.5216, 0.0126, 0.7597], ["O", 0.8315, 0.2082, 0.9645], ["O", 0.6822, 0.8762, 0.9618], ["O", 0.259, 0.3916, 0.8189], ["O", 0.8778, 0.9024, 0.71], ["B", 0.1455, 0.0839, 0.638], ["O", 0.8451, 0.0914, 0.9236], ["O", 0.724, 0.2107, 0.9214], ["Ge", 0.3268, 0.487, 0.9468], ["O", 0.2611, 0.2882, 0.7665], ["B", 0.3463, 0.4195, 0.8866], ["O", 0.3234, 0.6346, 0.6253], ["Ge", 0.6343, 0.3335, 0.7885], ["O", 0.7301, 0.2623, 0.6751], ["O", 0.2207, 0.3382, 0.6251], ["O", 0.5636, 0.0172, 0.8735], ["O", 0.1262, 0.953, 0.8144], ["B", 0.0533, 0.5419, 0.84], ["O", 0.185, 0.6383, 0.8294], ["Ge", 0.9227, 0.6041, 0.9395], ["O", 0.9617, 0.5198, 0.6279], ["O", 0.7922, 0.1158, 0.6276], ["O", 0.3176, 0.9828, 0.6804], ["O", 0.8445, 0.8427, 0.9152], ["Ge", 0.6254, 0.3169, 0.6572], ["O", 0.4688, 0.2781, 0.6739], ["Ge", 0.7637, 0.5972, 0.7931], ["O", 0.8548, 0.919, 0.8248], ["Ge", 0.4552, 0.9131, 0.9003], ["Ge", 0.7511, 0.2968, 0.7107], ["O", 0.2489, 0.9066, 0.8613], ["O", 0.5837, 0.1732, 0.7228], ["O", 0.2643, 0.0959, 0.6253], ["Ge", 0.6886, 0.3301, 0.9054], ["O", 0.3607, 0.4854, 0.9116], ["O", 0.0182, 0.0305, 0.6261], ["O", 0.6371, 0.7652, 0.7282], ["Ge", 0.9388, 0.6157, 0.7161], ["O", 0.7965, 0.4693, 0.7768], ["O", 0.358, 0.5163, 0.6742], ["Ge", 0.9633, 0.8517, 0.831], ["O", 0.3911, 0.0072, 0.9177], ["O", 0.0407, 0.7385, 0.9165], ["O", 0.6484, 0.342, 0.9643], ["Ge", 0.309, 0.6372, 0.6859], ["O", 0.7799, 0.1476, 0.852], ["B", 0.7367, 0.9893, 0.64], ["O", 0.6737, 0.2707, 0.8708], ["O", 0.1562, 0.1146, 0.6663], ["Ge", 0.2858, 0.0137, 0.8314], ["O", 0.4509, 0.4626, 0.7263], ["Ge", 0.8205, 0.989, 0.7952], ["Ge", 0.2118, 0.7315, 0.8621], ["Ge", 0.0014, 0.8611, 0.9024], ["O", 0.039, 0.5832, 0.8668], ["O", 0.9225, 0.7269, 0.7404], ["O", 0.8383, 0.6665, 0.9613], ["O", 0.4053, 0.9739, 0.8155], ["Ge", 0.3071, 0.1352, 0.6818], ["O", 0.7164, 0.4971, 0.6612], ["Ge", 0.3285, 0.3303, 0.8443], ["O", 0.954, 0.4274, 0.826], ["O", 0.0018, 0.5313, 0.9595], ["O", 0.6483, 0.6904, 0.675], ["O", 0.5169, 0.9617, 0.9644], ["Ge", 0.8492, 0.9557, 0.9408], ["O", 0.5149, 0.5267, 0.6263], ["Ge", 0.2563, 0.9968, 0.9381], ["O", 0.6411, 0.9328, 0.802], ["Ge", 0.4681, 0.6209, 0.7379], ["O", 0.677, 0.8613, 0.6272], ["O", 0.8805, 0.9666, 0.7634], ["O", 0.5988, 0.2714, 0.6228], ["O", 0.4119, 0.5911, 0.7735], ["O", 0.4535, 0.4674, 0.8666], ["O", 0.8876, 0.6789, 0.8194], ["B", 0.5741, 0.9004, 0.9498], ["O", 0.3642, 0.1943, 0.8366], ["B", 0.5345, 0.1334, 0.7486], ["O", 0.407, 0.8058, 0.6731], ["O", 0.741, 0.99, 0.6701], ["B", 0.6713, 0.1456, 0.8668], ["O", 0.5045, 0.2159, 0.7667], ["O", 0.9839, 0.0019, 0.9638], ["O", 0.2775, 0.1651, 0.7171], ["Ge", 0.0509, 0.4113, 0.7379], ["O", 0.477, 0.9864, 0.6281], ["O", 0.7746, 0.4631, 0.7171], ["Ge", 0.2822, 0.313, 0.7298], ["O", 0.1081, 0.4304, 0.7733], ["O", 0.1368, 0.5633, 0.6743], ["B", 0.8048, 0.1758, 0.9373], ["Ge", 0.3427, 0.4982, 0.6381], ["O", 0.2276, 0.3026, 0.8762], ["O", 0.6768, 0.2093, 0.8056], ["Ge", 0.8494, 0.251, 0.8225], ["Ge", 0.8181, 0.8099, 0.743], ["O", 0.7193, 0.7001, 0.7737], ["O", 0.5215, 0.3109, 0.913], ["O", 0.8247, 0.712, 0.6248], ["O", 0.0602, 0.5715, 0.73], ["O", 0.1788, 0.3498, 0.9612], ["Ge", 0.5004, 0.3211, 0.9485], ["O", 0.3474, 0.6576, 0.7219], ["O", 0.1861, 0.8697, 0.9631], ["O", 0.3741, 0.6478, 0.9619], ["O", 0.1811, 0.7948, 0.6346], ["O", 0.8748, 0.2793, 0.7312], ["Ge", 0.3512, 0.9007, 0.6525], ["Ge", 0.0559, 0.636, 0.6539], ["O", 0.3473, 0.1609, 0.9602], ["O", 0.8091, 0.5003, 0.9125], ["O", 0.9809, 0.8503, 0.8667], ["O", 0.4682, 0.4556, 0.9616], ["Ge", 0.5505, 0.0184, 0.7955], ["Ge", 0.2621, 0.4301, 0.7831], ["O", 0.1456, 0.0182, 0.915], ["O", 0.6035, 0.4495, 0.8081], ["O", 0.911, 0.1734, 0.7998]]}, "structure_after_r2scan": {"lattice_angstrom": [[9.567, 5.524, 0.0], [-9.567, 5.524, 0.0], [0.0, 0.0, 47.67]], "sites_fractional": [["Ga", 0.9972, 0.5034, 0.5905], ["Ga", 0.1708, 0.8345, 0.5895], ["Ga", 0.0017, 0.0025, 0.5883], ["Ga", 0.1702, 0.3331, 0.5881], ["Ga", 0.3352, 0.6676, 0.5872], ["Ga", 0.3269, 0.1625, 0.5893], ["Ga", 0.5032, 0.5025, 0.5854], ["Ga", 0.6695, 0.838, 0.589], ["Ga", 0.5009, 0.0023, 0.5893], ["Ga", 0.6634, 0.3295, 0.5875], ["Ga", 0.8345, 0.6714, 0.5877], ["Ga", 0.8293, 0.1597, 0.5903], ["N", 0.1655, 0.6668, 0.5759], ["N", 0.3334, 0.9989, 0.5753], ["N", 0.1667, 0.1683, 0.5737], ["N", 0.3355, 0.5015, 0.5737], ["N", 0.5012, 0.8355, 0.5752], ["N", 0.4949, 0.3308, 0.5751], ["N", 0.6675, 0.6708, 0.5741], ["N", 0.8358, 0.9997, 0.5744], ["N", 0.6674, 0.165, 0.5747], ["N", 0.8299, 0.5003, 0.5756], ["N", 0.0062, 0.8353, 0.5758], ["N", 0.9985, 0.3343, 0.5781], ["Ga", 0.1662, 0.6669, 0.5345], ["Ga", 0.3335, 0.9998, 0.5345], ["Ga", 0.1669, 0.167, 0.5339], ["Ga", 0.3333, 0.4999, 0.5335], ["Ga", 0.5008, 0.8342, 0.5345], ["Ga", 0.4985, 0.3321, 0.5341], ["Ga", 0.6671, 0.6682, 0.5337], ["Ga", 0.8338, 0.0002, 0.5342], ["Ga", 0.6668, 0.1656, 0.5343], ["Ga", 0.8328, 0.4999, 0.5345], ["Ga", 0.0017, 0.8344, 0.5345], ["Ga", 0.9993, 0.333, 0.5355], ["N", 0.0, 0.5, 0.5207], ["N", 0.1667, 0.8333, 0.5207], ["N", 0.0, 0.0, 0.5207], ["N", 0.1667, 0.3333, 0.5207], ["N", 0.3333, 0.6667, 0.5207], ["N", 0.3333, 0.1667, 0.5207], ["N", 0.5, 0.5, 0.5207], ["N", 0.6667, 0.8333, 0.5207], ["N", 0.5, 0.0, 0.5207], ["N", 0.6667, 0.3333, 0.5207], ["N", 0.8333, 0.6667, 0.5207], ["N", 0.8333, 0.1667, 0.5207], ["Ga", 0.0, 0.5, 0.4796], ["Ga", 0.1667, 0.8333, 0.4796], ["Ga", 0.0, 0.0, 0.4796], ["Ga", 0.1667, 0.3333, 0.4796], ["Ga", 0.3333, 0.6667, 0.4796], ["Ga", 0.3333, 0.1667, 0.4796], ["Ga", 0.5, 0.5, 0.4796], ["Ga", 0.6667, 0.8333, 0.4796], ["Ga", 0.5, 0.0, 0.4796], ["Ga", 0.6667, 0.3333, 0.4796], ["Ga", 0.8333, 0.6667, 0.4796], ["Ga", 0.8333, 0.1667, 0.4796], ["N", 0.1667, 0.6667, 0.4662], ["N", 0.3333, 1.0, 0.4662], ["N", 0.1667, 0.1667, 0.4662], ["N", 0.3333, 0.5, 0.4662], ["N", 0.5, 0.8333, 0.4662], ["N", 0.5, 0.3333, 0.4662], ["N", 0.6667, 0.6667, 0.4662], ["N", 0.8333, 1.0, 0.4662], ["N", 0.6667, 0.1667, 0.4662], ["N", 0.8333, 0.5, 0.4662], ["N", 0.0, 0.8333, 0.4662], ["N", 1.0, 0.3333, 0.4662], ["Ga", 0.1667, 0.6667, 0.4251], ["Ga", 0.3333, 1.0, 0.4251], ["Ga", 0.1667, 0.1667, 0.4251], ["Ga", 0.3333, 0.5, 0.4251], ["Ga", 0.5, 0.8333, 0.4251], ["Ga", 0.5, 0.3333, 0.4251], ["Ga", 0.6667, 0.6667, 0.4251], ["Ga", 0.8333, 1.0, 0.4251], ["Ga", 0.6667, 0.1667, 0.4251], ["Ga", 0.8333, 0.5, 0.4251], ["Ga", 0.0, 0.8333, 0.4251], ["Ga", 1.0, 0.3333, 0.4251], ["N", 0.0, 0.5, 0.4117], ["N", 0.1667, 0.8333, 0.4117], ["N", 0.0, 0.0, 0.4117], ["N", 0.1667, 0.3333, 0.4117], ["N", 0.3333, 0.6667, 0.4117], ["N", 0.3333, 0.1667, 0.4117], ["N", 0.5, 0.5, 0.4117], ["N", 0.6667, 0.8333, 0.4117], ["N", 0.5, 0.0, 0.4117], ["N", 0.6667, 0.3333, 0.4117], ["N", 0.8333, 0.6667, 0.4117], ["N", 0.8333, 0.1667, 0.4117], ["Ga", 0.0, 0.5, 0.3707], ["Ga", 0.1667, 0.8333, 0.3707], ["Ga", 0.0, 0.0, 0.3707], ["Ga", 0.1667, 0.3333, 0.3707], ["Ga", 0.3333, 0.6667, 0.3707], ["Ga", 0.3333, 0.1667, 0.3707], ["Ga", 0.5, 0.5, 0.3707], ["Ga", 0.6667, 0.8333, 0.3707], ["Ga", 0.5, 0.0, 0.3707], ["Ga", 0.6667, 0.3333, 0.3707], ["Ga", 0.8333, 0.6667, 0.3707], ["Ga", 0.8333, 0.1667, 0.3707], ["N", 0.1667, 0.6667, 0.3572], ["N", 0.3333, 1.0, 0.3572], ["N", 0.1667, 0.1667, 0.3572], ["N", 0.3333, 0.5, 0.3572], ["N", 0.5, 0.8333, 0.3572], ["N", 0.5, 0.3333, 0.3572], ["N", 0.6667, 0.6667, 0.3572], ["N", 0.8333, 1.0, 0.3572], ["N", 0.6667, 0.1667, 0.3572], ["N", 0.8333, 0.5, 0.3572], ["N", 0.0, 0.8333, 0.3572], ["N", 1.0, 0.3333, 0.3572], ["H", 0.3333, 1.0, 0.3358], ["H", 0.1667, 0.1667, 0.3358], ["H", 0.3333, 0.5, 0.3358], ["H", 0.5, 0.8333, 0.3358], ["H", 0.6667, 0.6667, 0.3358], ["H", 0.6667, 0.1667, 0.3358], ["H", 0.8333, 0.5, 0.3358], ["H", 0.0, 0.8333, 0.3358], ["H", 1.0, 0.3333, 0.3358], ["Ga", 0.999, 0.5021, 0.9972], ["Ga", 0.1693, 0.836, 0.0001], ["Ga", 0.9958, 0.9967, 0.001], ["Ga", 0.1646, 0.3324, 0.9995], ["Ga", 0.3345, 0.6637, 0.9995], ["Ga", 0.3306, 0.1617, 0.0018], ["Ga", 0.4982, 0.4978, 0.0021], ["Ga", 0.667, 0.8357, 0.0015], ["Ga", 0.5033, 0.9961, 0.0012], ["Ga", 0.6675, 0.3316, 0.0016], ["Ga", 0.8356, 0.6648, 0.999], ["Ga", 0.8339, 0.1713, 0.0005], ["N", 0.1688, 0.6674, 0.0121], ["N", 0.3377, 0.0004, 0.0138], ["N", 0.1652, 0.1649, 0.0129], ["N", 0.3322, 0.497, 0.0141], ["N", 0.4988, 0.8276, 0.0145], ["N", 0.4969, 0.3306, 0.014], ["N", 0.6675, 0.6669, 0.0122], ["N", 0.8319, 0.0027, 0.014], ["N", 0.6651, 0.1651, 0.0144], ["N", 0.8338, 0.499, 0.0135], ["N", 0.0003, 0.832, 0.0136], ["N", 0.002, 0.3379, 0.0128], ["Ga", 0.1667, 0.6663, 0.0536], ["Ga", 0.334, 0.9997, 0.0548], ["Ga", 0.1663, 0.167, 0.0544], ["Ga", 0.3326, 0.4998, 0.0547], ["Ga", 0.4993, 0.8321, 0.055], ["Ga", 0.4997, 0.3328, 0.055], ["Ga", 0.6675, 0.667, 0.0542], ["Ga", 0.8332, 0.001, 0.0548], ["Ga", 0.6665, 0.1664, 0.0548], ["Ga", 0.8344, 0.5003, 0.0542], ["Ga", 0.0, 0.8328, 0.0544], ["Ga", 0.0005, 0.3349, 0.0539], ["N", 0.0, 0.5, 0.0679], ["N", 0.1667, 0.8333, 0.0679], ["N", 0.0, 0.0, 0.0679], ["N", 0.1667, 0.3333, 0.0679], ["N", 0.3333, 0.6667, 0.0679], ["N", 0.3333, 0.1667, 0.0679], ["N", 0.5, 0.5, 0.0679], ["N", 0.6667, 0.8333, 0.0679], ["N", 0.5, 0.0, 0.0679], ["N", 0.6667, 0.3333, 0.0679], ["N", 0.8333, 0.6667, 0.0679], ["N", 0.8333, 0.1667, 0.0679], ["Ga", 0.0, 0.5, 0.109], ["Ga", 0.1667, 0.8333, 0.109], ["Ga", 0.0, 0.0, 0.109], ["Ga", 0.1667, 0.3333, 0.109], ["Ga", 0.3333, 0.6667, 0.109], ["Ga", 0.3333, 0.1667, 0.109], ["Ga", 0.5, 0.5, 0.109], ["Ga", 0.6667, 0.8333, 0.109], ["Ga", 0.5, 0.0, 0.109], ["Ga", 0.6667, 0.3333, 0.109], ["Ga", 0.8333, 0.6667, 0.109], ["Ga", 0.8333, 0.1667, 0.109], ["N", 0.1667, 0.6667, 0.1224], ["N", 0.3333, 1.0, 0.1224], ["N", 0.1667, 0.1667, 0.1224], ["N", 0.3333, 0.5, 0.1224], ["N", 0.5, 0.8333, 0.1224], ["N", 0.5, 0.3333, 0.1224], ["N", 0.6667, 0.6667, 0.1224], ["N", 0.8333, 1.0, 0.1224], ["N", 0.6667, 0.1667, 0.1224], ["N", 0.8333, 0.5, 0.1224], ["N", 0.0, 0.8333, 0.1224], ["N", 1.0, 0.3333, 0.1224], ["Ga", 0.1667, 0.6667, 0.1634], ["Ga", 0.3333, 1.0, 0.1634], ["Ga", 0.1667, 0.1667, 0.1634], ["Ga", 0.3333, 0.5, 0.1634], ["Ga", 0.5, 0.8333, 0.1634], ["Ga", 0.5, 0.3333, 0.1634], ["Ga", 0.6667, 0.6667, 0.1634], ["Ga", 0.8333, 1.0, 0.1634], ["Ga", 0.6667, 0.1667, 0.1634], ["Ga", 0.8333, 0.5, 0.1634], ["Ga", 0.0, 0.8333, 0.1634], ["Ga", 1.0, 0.3333, 0.1634], ["N", 0.0, 0.5, 0.1769], ["N", 0.1667, 0.8333, 0.1769], ["N", 0.0, 0.0, 0.1769], ["N", 0.1667, 0.3333, 0.1769], ["N", 0.3333, 0.6667, 0.1769], ["N", 0.3333, 0.1667, 0.1769], ["N", 0.5, 0.5, 0.1769], ["N", 0.6667, 0.8333, 0.1769], ["N", 0.5, 0.0, 0.1769], ["N", 0.6667, 0.3333, 0.1769], ["N", 0.8333, 0.6667, 0.1769], ["N", 0.8333, 0.1667, 0.1769], ["Ga", 0.0, 0.5, 0.2179], ["Ga", 0.1667, 0.8333, 0.2179], ["Ga", 0.0, 0.0, 0.2179], ["Ga", 0.1667, 0.3333, 0.2179], ["Ga", 0.3333, 0.6667, 0.2179], ["Ga", 0.3333, 0.1667, 0.2179], ["Ga", 0.5, 0.5, 0.2179], ["Ga", 0.6667, 0.8333, 0.2179], ["Ga", 0.5, 0.0, 0.2179], ["Ga", 0.6667, 0.3333, 0.2179], ["Ga", 0.8333, 0.6667, 0.2179], ["Ga", 0.8333, 0.1667, 0.2179], ["N", 0.1667, 0.6667, 0.2314], ["N", 0.3333, 1.0, 0.2314], ["N", 0.1667, 0.1667, 0.2314], ["N", 0.3333, 0.5, 0.2314], ["N", 0.5, 0.8333, 0.2314], ["N", 0.5, 0.3333, 0.2314], ["N", 0.6667, 0.6667, 0.2314], ["N", 0.8333, 1.0, 0.2314], ["N", 0.6667, 0.1667, 0.2314], ["N", 0.8333, 0.5, 0.2314], ["N", 0.0, 0.8333, 0.2314], ["N", 1.0, 0.3333, 0.2314], ["H", 0.3333, 1.0, 0.2528], ["H", 0.1667, 0.1667, 0.2528], ["H", 0.3333, 0.5, 0.2528], ["H", 0.5, 0.8333, 0.2528], ["H", 0.6667, 0.6667, 0.2528], ["H", 0.6667, 0.1667, 0.2528], ["H", 0.8333, 0.5, 0.2528], ["H", 0.0, 0.8333, 0.2528], ["H", 1.0, 0.3333, 0.2528], ["Ge", 0.689, 0.633, 0.6454], ["O", 0.9962, 0.7074, 0.6818], ["O", 0.551, 0.8708, 0.9215], ["O", 0.3315, 0.7559, 0.8854], ["Ge", 0.7304, 0.8637, 0.6905], ["O", 0.1577, 0.3728, 0.7191], ["O", 0.5407, 0.04, 0.759], ["O", 0.8242, 0.2125, 0.9642], ["O", 0.6763, 0.8733, 0.9612], ["O", 0.2671, 0.4092, 0.8187], ["O", 0.8799, 0.9195, 0.7104], ["B", 0.1481, 0.0885, 0.6378], ["O", 0.8432, 0.0926, 0.9242], ["O", 0.719, 0.2065, 0.9198], ["Ge", 0.3233, 0.4885, 0.9469], ["O", 0.2652, 0.3031, 0.7662], ["B", 0.3473, 0.4267, 0.8865], ["O", 0.3237, 0.6382, 0.6251], ["Ge", 0.6318, 0.3468, 0.7907], ["O", 0.7299, 0.2746, 0.676], ["O", 0.2283, 0.344, 0.625], ["O", 0.5661, 0.0195, 0.8726], ["O", 0.1268, 0.9802, 0.8156], ["B", 0.0525, 0.5563, 0.8385], ["O", 0.1844, 0.653, 0.8278], ["Ge", 0.9206, 0.6041, 0.9395], ["O", 0.967, 0.5312, 0.6277], ["O", 0.791, 0.1146, 0.6272], ["O", 0.3331, 0.0029, 0.6801], ["O", 0.8397, 0.8454, 0.9139], ["Ge", 0.6293, 0.3303, 0.6568], ["O", 0.4704, 0.2969, 0.6719], ["Ge", 0.7682, 0.6117, 0.792], ["O", 0.8492, 0.9251, 0.8259], ["Ge", 0.4555, 0.9184, 0.8995], ["Ge", 0.7563, 0.3206, 0.7111], ["O", 0.2547, 0.9224, 0.86], ["O", 0.5874, 0.2088, 0.7243], ["O", 0.2675, 0.1002, 0.6252], ["Ge", 0.6833, 0.3309, 0.906], ["O", 0.3567, 0.4899, 0.9116], ["O", 0.0216, 0.0363, 0.6256], ["O", 0.6392, 0.7811, 0.7279], ["Ge", 0.9504, 0.6385, 0.7161], ["O", 0.7909, 0.4767, 0.7763], ["O", 0.3611, 0.5264, 0.6742], ["Ge", 0.9646, 0.8649, 0.8311], ["O", 0.3906, 0.0129, 0.9168], ["O", 0.0364, 0.7394, 0.9163], ["O", 0.6446, 0.3403, 0.9637], ["Ge", 0.3097, 0.6456, 0.6856], ["O", 0.7865, 0.1639, 0.8535], ["B", 0.7335, 0.9893, 0.6399], ["O", 0.6631, 0.272, 0.8713], ["O", 0.1586, 0.1202, 0.6661], ["Ge", 0.2891, 0.0312, 0.8305], ["O", 0.4553, 0.477, 0.7261], ["Ge", 0.8187, 0.9997, 0.7965], ["Ge", 0.212, 0.7455, 0.8605], ["Ge", 0.9972, 0.8616, 0.9023], ["O", 0.0382, 0.5988, 0.8651], ["O", 0.9337, 0.7489, 0.7407], ["O", 0.8329, 0.6638, 0.9609], ["O", 0.3977, 0.9846, 0.8122], ["Ge", 0.3136, 0.1501, 0.6812], ["O", 0.7258, 0.5104, 0.6594], ["Ge", 0.3358, 0.3458, 0.8436], ["O", 0.9537, 0.4408, 0.8247], ["O", 0.0023, 0.5337, 0.9592], ["O", 0.6595, 0.6996, 0.6761], ["O", 0.5123, 0.9607, 0.964], ["Ge", 0.8434, 0.9534, 0.9407], ["O", 0.5207, 0.5377, 0.6263], ["Ge", 0.2545, 0.9971, 0.9377], ["O", 0.6392, 0.945, 0.8024], ["Ge", 0.4713, 0.6346, 0.7376], ["O", 0.6758, 0.8602, 0.6274], ["O", 0.8817, 0.9783, 0.765], ["O", 0.6075, 0.2758, 0.6231], ["O", 0.4158, 0.6062, 0.7733], ["O", 0.4566, 0.4792, 0.8669], ["O", 0.9031, 0.7004, 0.816], ["B", 0.5685, 0.8984, 0.9494], ["O", 0.3752, 0.2133, 0.8346], ["B", 0.5411, 0.1582, 0.7496], ["O", 0.407, 0.8141, 0.6729], ["O", 0.734, 0.9932, 0.6702], ["B", 0.6712, 0.1521, 0.8675], ["O", 0.5013, 0.2274, 0.7692], ["O", 0.9786, 0.995, 0.9633], ["O", 0.2845, 0.1821, 0.7164], ["Ge", 0.0558, 0.4285, 0.7379], ["O", 0.4803, 0.989, 0.6273], ["O", 0.7845, 0.489, 0.7161], ["Ge", 0.2859, 0.3278, 0.7294], ["O", 0.1123, 0.4449, 0.7732], ["O", 0.1361, 0.5701, 0.6748], ["B", 0.7995, 0.176, 0.9372], ["Ge", 0.3472, 0.5049, 0.6381], ["O", 0.2309, 0.3099, 0.8752], ["O", 0.676, 0.2216, 0.8073], ["Ge", 0.8491, 0.2636, 0.8235], ["Ge", 0.8248, 0.8269, 0.7432], ["O", 0.7183, 0.708, 0.772], ["O", 0.5182, 0.3173, 0.9132], ["O", 0.8306, 0.724, 0.624], ["O", 0.068, 0.5906, 0.7306], ["O", 0.1761, 0.3491, 0.9609], ["Ge", 0.496, 0.3223, 0.9488], ["O", 0.3494, 0.6686, 0.7216], ["O", 0.1865, 0.8688, 0.9625], ["O", 0.3686, 0.6489, 0.9616], ["O", 0.1855, 0.804, 0.6348], ["O", 0.8792, 0.2991, 0.731], ["Ge", 0.3558, 0.9126, 0.6523], ["Ge", 0.0597, 0.6464, 0.6539], ["O", 0.343, 0.1611, 0.9598], ["O", 0.811, 0.4996, 0.912], ["O", 0.9791, 0.8451, 0.8665], ["O", 0.4646, 0.4572, 0.9616], ["Ge", 0.5518, 0.0332, 0.7951], ["Ge", 0.2666, 0.445, 0.7828], ["O", 0.1437, 0.0181, 0.9144], ["O", 0.6099, 0.4706, 0.8095], ["O", 0.909, 0.1839, 0.8009]]}, "definitions": "The barrier for holes is the channel's valence edge less the insulator's, and that for electrons is the insulator's conduction edge less the channel's. By our own rule, the glass's valence edge passes over one filled level for every 20 anions, which in oxides usually puts it 0.2 to 0.7 eV under the highest, and with nitrogen can put it further. Its conduction edge passes over up to as many empty levels that are spread over fewer than ten atoms.", "run_times": ["r²SCAN and HSE06 on the channel's crystal (4 atoms): 11 s on 16 vCPUs (Intel Xeon).", "melt, quench and vibrations of the glass with PET-MAD, 6 runs (116 atoms): 2,607 to 2,742 s each on 4 vCPUs (AMD EPYC).", "r²SCAN relaxation of the glass in the DFT code, 6 runs (116 atoms): 144 to 982 s each on 16 vCPUs (AMD EPYC, Intel Xeon).", "levels of the glass in the DFT code, once with HSE06 and twice with dielectric-dependent PBE0, 6 runs (116 atoms): 396 to 903 s each on 16 vCPUs (AMD EPYC, Intel Xeon).", "melt and quench of the insulator on the channel with PET-MAD, 10 runs (293 atoms): 1,197 to 1,933 s each on 16 vCPUs (AMD EPYC).", "r²SCAN relaxation of the stack in the DFT code, 10 runs (383 atoms): 331 to 1,830 s each on 16 vCPUs (AMD EPYC, Intel Xeon)."]}